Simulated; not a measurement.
{"formula": "Ba2AgBi", "space_group": "Fm-3m", "property": "Seebeck coefficient against doping and temperature", "of": {"carriers": "electrons"}, "method": {"name": "Boltzmann equation at a constant relaxation time, on r²SCAN's bands with spin–orbit coupling and without rVV10", "program": "The DFT code and BoltzTraP2 26.3.1", "known_error": "In our tests on 18 doped crystals with gaps under 1 eV in r²SCAN, it missed 76 measured coefficients by 24 μV/K in the median, and nine in ten by under 100."}, "notes": ["BoltzTraP2 interpolated the bands from 292 k-points that symmetry leaves distinct, and misses further points near the edges by about 1 meV.", "The undoped values hang on the gap, and the coefficient above all on the assumption that electrons and holes have the same relaxation time.", "Each mass is that of one parabolic band with as many electrons and the same conductivity or Seebeck coefficient. Those are of the electrons alone, and count the undoped crystal's own among them.", "While one sign of carrier conducts, the coefficient depends on how the relaxation time changes with energy, and not on its length. The second set of values has scattering in proportion to the density of states, which in doped crystals missed measurements by more, nearly always falling short, and sometimes had the wrong sign.", "The highest power factor is sought among the dopings of 10¹⁷ to 10²¹ per cm³ that give the coefficient the carriers' own sign, and leave the Fermi level within 0.5 eV of the gap.", "Doping only moves the Fermi level in the static crystal's bands, which is crude at 10²¹ per cm³. Phonon drag and polarons are left out, and whether the crystal can be so doped or so heated isn't calculated."], "caution": "Some of these results are doubtful; see the notes after them.", "structure": {"cell": {"a": 8.346}, "sites": [["Ba", "8c", 0.25, 0.25, 0.25], ["Ag", "4a", 0, 0, 0], ["Bi", "4b", 0.5, 0.5, 0.5]], "relaxed_in": "r²SCAN+rVV10", "starting_structure": "a calculated one from the Alexandria database"}, "values": {"net_doping_per_cm3": [1e+18, 1e+19, 1e+20, 1e+21], "seebeck_coefficient_microvolt_per_K": {"300 K": [-406, -277, -109, -23], "600 K": [-54, -188, -178, -47], "900 K": [-17, -51, -179, -77]}, "seebeck_coefficient_with_scattering_by_density_of_states_microvolt_per_K": {"300 K": [-370, -225, -69, 10], "600 K": [-85, -174, -124, 10], "900 K": [-52, -73, -131, -6]}, "conductivity_over_relaxation_time_1e18_per_ohm_m_s": {"300 K": [0.2, 1.7, 16, 96], "600 K": [2.1, 2.6, 14, 86], "900 K": [7.2, 7.4, 14, 74]}, "undoped_seebeck_coefficient_microvolt_per_K": {"300 K": -47, "600 K": -33, "900 K": -13}, "undoped_seebeck_coefficient_with_scattering_by_density_of_states_microvolt_per_K": {"300 K": -113, "600 K": -69, "900 K": -50}, "undoped_conductivity_over_relaxation_time_1e18_per_ohm_m_s": {"300 K": 0.086, "600 K": 2.0, "900 K": 7.2}, "undoped_carriers_of_each_sign_per_cm3": {"300 K": 2.7e+17, "600 K": 7.5e+18, "900 K": 3.2e+19}, "fermi_level_above_the_conduction_band_bottom_eV": {"300 K": [-0.08, -0.01, 0.08, 0.32], "600 K": [-0.11, -0.08, 0.05, 0.3], "900 K": [-0.1, -0.09, 0.0, 0.27]}, "conductivity_mass_in_electron_masses": {"300 K": [0.16, 0.16, 0.18, 0.29], "600 K": [0.19, 0.19, 0.2, 0.33], "900 K": [0.23, 0.23, 0.24, 0.38]}, "seebeck_mass_in_electron_masses": {"300 K": [0.85, 0.85, 0.86, 0.75], "600 K": [0.86, 0.86, 0.87, 0.78], "900 K": [0.89, 0.89, 0.89, 0.89]}, "highest_power_factor_over_relaxation_time_1e10_W_per_m_K2_s": {"300 K": 20, "600 K": 46, "900 K": 65}, "doping_at_that_power_factor_per_cm3": {"300 K": 6e+19, "600 K": 2e+20, "900 K": 3e+20}, "seebeck_coefficient_at_that_power_factor_microvolt_per_K": {"300 K": -143, "600 K": -147, "900 K": -142}, "gap_of_these_bands_eV": 0.23}, "ground_state": {"method": "r²SCAN+rVV10", "program": "dft", "energy_above_hull_meV_per_atom": 48, "magnetic_order": "none"}, "notes_on_the_results": {"notes": ["The undoped crystal's own electrons and holes change the coefficient by 10 μV/K or more up to 10¹⁸ per cm³ at 300 K, up to 10¹⁹ at 600 K and up to 10²⁰ at 900 K, and the second set's often at heavier doping and lower temperature too. Those values hang on the gap, and on giving electrons and holes the same relaxation time. r²SCAN usually makes a gap too narrow. HSE06 gives these bands a gap of 0.23 eV.", "The bands have a gap of 0.23 eV, against a gap of 0.29 eV without spin–orbit coupling.", "Within 0.3 eV of their bottom, the conduction bands have minima at a point near k = (0.43, 0, 0) (6 valleys). Here k is in the reciprocal axes of the conventional cell. Valleys with a barrier of under 15 meV between them count as one.", "The remaining notes are on the crystal's structure and ground state.", "In r²SCAN+rVV10, a gap as narrow as this crystal's is often half the real one, or less."]}, "run_times": {"this_property": ["r²SCAN single point, 2 runs (4 atoms): 5 s (4×4×4 k-mesh) and 7 s (7×7×7 k-mesh) on 4 vCPUs (AMD EPYC).", "r²SCAN single point with band energies, 3 runs (4 atoms, 6×6×6 k-mesh): from 6 s (bands at 20 k-points) to 9 s (bands at 49 k-points) on 4 vCPUs (AMD EPYC), summing to 21 s.", "r²SCAN+SOC single point with band energies (4 atoms, 5×5×5 k-mesh, bands at 20 k-points): 15 s on 4 vCPUs (Intel Xeon).", "r²SCAN+SOC single point with band energies, 3 runs (4 atoms, 5×5×5 k-mesh): from 10 s (bands at 63 k-points) to 19 s (bands at 110 k-points) on 16 vCPUs (Intel Xeon), summing to 45 s.", "BoltzTraP2, band interpolation and Boltzmann transport (4 atoms, 5 bands, 292 irreducible k-points): 10 s on 4 vCPUs (AMD EPYC).", "BoltzTraP2, band interpolation and search for valleys (4 atoms, 5 bands, 292 irreducible k-points): 8 s on 4 vCPUs (AMD EPYC).", "Together these used 16 vCPU-minutes."]}}